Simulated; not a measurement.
{"formula": "BiAlO3", "space_group": "Pcca", "property": "electric field gradients and quadrupole couplings", "method": {"name": "r²SCAN", "program": "dft", "known_error": "In our tests on 74 crystals, 83 quadrupole couplings of various elements lay typically 10% from the measured ones, and within 25% four times in five, though small ones can be far off."}, "notes": ["The gradients are for atoms at rest. Vzz is the tensor's principal value of largest size. A coupling is the size of eQVzz/h, for the isotope's tabulated quadrupole moment Q (Stone, IAEA, INDC(NDS)-0833, 2021, and for Bi arXiv:2503.19488). A site's number counts its element's sites in the structure's order. The gradients are calculated with harder PAW data than usual, which can change the gradients at elements other than Bi by about a tenth.", "Spin–orbit coupling is left out, which can move the gradients at and beside Bi. In our tests it moved some heavy elements' by next to nothing, and Bi's in Bi₂Se₃ by over half.", "The remaining notes are on the crystal's structure and ground state.", "With spin–orbit coupling a gap in r²SCAN is usually too narrow, so it needn't be nearer the real one than the gap without."], "structure": {"cell": {"a": 5.335, "b": 5.052, "c": 9.905}, "sites": [["Bi", "4d", 0.25, 0, 0.1094], ["Al", "4e", 0.25, 0.5, 0.3536], ["O", "4c", 0, 0.3842, 0.25], ["O", "8f", 0.1091, 0.2356, 0.9443]], "relaxed_in": "r²SCAN", "starting_structure": "a guess, made by putting other elements into another crystal's structure, and relaxing or resizing it with learned potentials"}, "values": {"sites": {"Bi": {"Vzz_1e21_V_per_m2": -51.2, "asymmetry": 0.09, "Vzz_axis": "along c", "isotope": "209Bi", "quadrupole_coupling_size_MHz": 522, "highest_NQR_line_MHz": 87.0}, "Al": {"Vzz_1e21_V_per_m2": -1.39, "asymmetry": 0.19, "isotope": "27Al", "quadrupole_coupling_size_MHz": 4.93, "highest_NQR_line_MHz": 1.47}, "O1": {"Vzz_1e21_V_per_m2": 3.29, "asymmetry": 0.42, "isotope": "17O", "quadrupole_coupling_size_MHz": 2.04, "highest_NQR_line_MHz": 0.592}, "O2": {"Vzz_1e21_V_per_m2": -6.55, "asymmetry": 0.39, "isotope": "17O", "quadrupole_coupling_size_MHz": 4.06, "highest_NQR_line_MHz": 1.18}}}, "ground_state": {"method": "r²SCAN", "program": "dft", "energy_above_hull_meV_per_atom": 46, "magnetic_order": "none"}, "notes_on_the_results": {"notes": ["By Löwdin's projections, Bi's p orbital along the axis of Vzz holds 0.64 electrons, and the two across it 0.49 each on average. These counts move charge from anions to cations, so they compare only between sites with like neighbours, and to about 0.03 electron. In our tests an imbalance of under 0.2 electron followed the gradient poorly.", "The remaining notes are on the crystal's structure and ground state.", "Without spin–orbit coupling, a wide gap in r²SCAN of an oxide of Bi is typically within about 10% of the measured edge of absorption."]}, "run_times": {"this_property": ["r²SCAN single point with electric field gradients (20 atoms, 144 k-points, 800 eV cutoff): 39 s on 4 vCPUs (AMD EPYC).", "r²SCAN single point (20 atoms, 144 k-points): 22 s on 4 vCPUs (AMD EPYC).", "Together these used 4.1 vCPU-minutes."]}}